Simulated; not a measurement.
{"formula": "CrGeON", "space_group": "P4/mmm", "property": "relaxed structure and formation energy", "method": {"name": "r²SCAN", "program": "dft", "known_error": "On magnetic metals in our tests, it missed measured formation enthalpies by 0.08 eV per atom and volumes by 2% on average. Its competing phases and elements may have used any of our builds. Put on one zero, their energies agreed within 0.13 meV per atom in nine of ten, but about one magnetic run in fifty ended in another state."}, "notes": ["A learned potential took the relaxation's first steps, and DFT finished it. No distortion of lower symmetry was looked for, except any that an order of spins or orbitals brings, so the crystal may be unstable against one.", "The hull is built from a list of measured and predicted phases of these elements, in the same method. Most of those were relaxed by a learned potential and then loosely by DFT, which in a few left the potential's cell as it was.", "In our tests the cohesive energies of 22 transition metals missed by 0.4 eV per atom on average, and a compound carries its elements' errors in proportion.", "The states at the Fermi level are averaged over about 0.1 eV.", "Our list of phases has no other structure of this formula, so none was compared.", "r²SCAN can give a metal moments that are too large, or that the real one lacks, and can choose the wrong order."], "caution": "Some of these results are doubtful; see the notes after them.", "structure": {"cell": {"a": 3.144, "c": 4.319}, "sites": [["Cr", "1a", 0, 0, 0], ["Ge", "1d", 0.5, 0.5, 0.5], ["O", "1c", 0.5, 0.5, 0], ["N", "1b", 0, 0, 0.5]], "relaxed_in": "r²SCAN", "before_relaxation": {"source": "a calculated one from the Open Quantum Materials Database", "space_group": "P4/mmm", "cell": {"a": 3.02, "c": 4.967}, "sites": [["Cr", "1a", 0, 0, 0], ["Ge", "1d", 0.5, 0.5, 0.5], ["O", "1c", 0.5, 0.5, 0], ["N", "1b", 0, 0, 0.5]]}}, "values": {"formation_energy_eV_per_atom": -0.461, "energy_above_hull_meV_per_atom": 745, "cohesive_energy_eV_per_atom": 4.21, "band_gap_eV": 0.0, "states_at_fermi_level_per_eV_per_atom": 0.31, "unenhanced_sommerfeld_coefficient_mJ_per_K2_per_mol_of_atoms": 0.73, "density_g_per_cm3": 6.01, "volume_Å3_per_atom": 10.67, "magnetic_order": "antiferromagnetic", "kind_of_order_is_decided_in_this_method": true, "net_moment_μB_per_formula_unit": 0.0, "dimensions_of_bonding": 3, "is_polar": false, "nearest_neighbours_Å": {"Cr–N": 2.16, "Ge–O": 2.16}, "neighbours": {"Cr": "2 N at 2.16 Å and 4 O at 2.22 Å [CrN₂O₄ octahedron]", "Ge": "2 O at 2.16 Å and 4 N at 2.22 Å [GeO₂N₄ octahedron]", "O": "2 Ge at 2.16 Å and 4 Cr at 2.22 Å", "N": "2 Cr at 2.16 Å and 4 Ge at 2.22 Å"}, "shortest_distances_of_other_pairs_Å": {"Cr–Ge": 3.1, "Cr–Cr": 3.14, "Ge–Ge": 3.14}, "lowest_mixture_of_other_formulas": [{"formula": "Cr2O3", "space_group": "R-3c", "share_of_atoms": 0.417, "formation_energy_eV_per_atom": -2.435, "structure_is_from": "the Materials Project"}, {"formula": "Ge3N4", "space_group": "P6_3/m", "share_of_atoms": 0.292, "formation_energy_eV_per_atom": -0.164, "structure_is_from": "the Materials Project"}, {"formula": "CrN", "space_group": "Fm-3m", "share_of_atoms": 0.167, "formation_energy_eV_per_atom": -0.862, "structure_is_from": "the Materials Project"}, {"formula": "Ge", "share_of_atoms": 0.125}], "energy_above_that_mixture_meV_per_atom": 745}, "notes_on_the_results": {"notes": ["The crystal's relaxation moved far from the starting structure.", "Through its 4 O and 2 N, Cr shares edges with 4 Cr and 8 Ge, and corners with 6 Cr (Cr–N/O–Cr 180°). Through its 2 O and 4 N, Ge shares edges with 8 Cr and 4 Ge, and corners with 6 Ge (Ge–O/N–Ge 180°).", "The formation energy is relative to antiferromagnetic bcc Cr, diamond Ge, O₂ molecules and N₂ molecules."]}, "run_times": {"relaxation_and_ground_state": ["The learned potential PET-OMat, first guess at the structure, which DFT may not use (4 atoms): 9 s on 4 vCPUs (AMD EPYC).", "r²SCAN single point, 17 runs (spin-polarised): from 6 s (4 atoms, 720 k-points, light settings) to 12 s (16 atoms, 200 k-points, light settings) on 4 vCPUs (AMD EPYC), summing to 2.3 min.", "r²SCAN single point, 2 runs (8 atoms, 3,200 k-points, spin-polarised): 12 to 15 s each on 16 vCPUs (AMD EPYC).", "r²SCAN relaxation, 2 runs (4 atoms, spin-polarised): 15 s (864 k-points, 5 steps) and 16 s (810 k-points, 9 steps) on 4 vCPUs (AMD EPYC).", "r²SCAN relaxation, 6 runs (spin-polarised): from 9 s (8 atoms, 432 k-points, 6 steps) to 23 s (8 atoms, 3,200 k-points, 6 steps) on 16 vCPUs (AMD EPYC), summing to 82 s.", "r²SCAN single point with band energies (8 atoms, 3,200 k-points, bands at 307 k-points, spin-polarised): 14 s on 16 vCPUs (AMD EPYC).", "Together these used 45 vCPU-minutes."]}}